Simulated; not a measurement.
{"material": "Zn(0001) on Al₂O₃(100) (β-gallia structure)", "family": "metal films on oxides and halides", "design": {"metal": "Zn(0001)", "substrate": "theta-Al2O3(100)"}, "interface": "Zn(0001) on Al₂O₃(100) (β-gallia structure)", "metal_structure": "hcp", "model": "A clean film on a clean face, at 0 K. It is strained to a common cell with at least six of its atoms to a layer, and never to a smaller one or a multiple of that, even where the two lattices match, so it usually meets the face at many different sites. The work of adhesion is the work to part them, or twice the metal's surface energy if that is less. The contact angle follows from it by the Young–Dupré equation.", "method": "r²SCAN+rVV10 with PAW, in the DFT code. The learned potential PET-MAD searched for the face's reconstruction and the film's placing, and DFT relaxed the lowest that it found, with the ceramic's lower half held and the film's outer layers rigid. There is no dipole correction. Each material's crystal, the ceramic's surface energy and the metal's were calculated once beforehand, and aren't among this design's timed runs. The crystals are from the DFT code, and a surface energy whose method isn't given above is from the DFT code.", "check_against_measurements": {"summary": "The work of adhesion was compared with published wetting, mostly read at second hand (Harding 1970, Ogino 1973, Li 1992, Gladkikh 2015, and others). Nearly all is of liquid drops, whose works were divided by 0.78, the median ratio of the liquids' measured tensions to the calculated surface energies. On 46 pairs, changes were 0.73 J/m² off, against 0.84 for predicting none, but changes of substrate alone were no better than predicting none, and Fe, Co and Ni on silica came out about 1 J/m² too low. So the least change is supported only for a change of metal. A single contact angle, fitted to all pairs, does better, at 0.60. Pairs that reacted in the laboratory were left out, though some are allowed here, such as Ti on MgO. The angle was not scored, and the height and the barrier are unchecked. Three pairs that were found later, on Y₂O₃ and BaTiO₃, were missed by 0.4 to 0.6 J/m², and leave those figures nearly as they are. Only 16 of the listed crystals were compared, so the rest are unchecked, as are films of Sb, Bi and compounds.", "properties": {"work of adhesion": {"bar": "missed, with an error in a change of 0.73 J/m² where at most 0.45 was allowed, and 73% of signs right where 80% were needed", "least_change_taken_as_resolved": "0.8 J/m²"}}, "failed": {"a work of adhesion's change between two substrates": "an error in a change of 0.68 J/m², against a bar of 0.45 and 0.60 for predicting no change"}}, "work_of_adhesion_J_per_m2": 0.42, "work_to_part_J_per_m2": 0.42, "work_to_part_before_sides_relax_J_per_m2": 0.44, "work_to_part_by_PET_MAD_J_per_m2": 0.16, "given_back_as_sides_relax_J_per_m2": {"film": 0.02, "ceramic": 0.01}, "contact_angle_degrees": 106, "metal_surface_energy_J_per_m2": 0.58, "ceramic_surface_energy_mean_of_both_faces_J_per_m2": 1.01, "first_layer_above_highest_ceramic_atom_angstrom": 3.05, "first_layer_to_nearest_ceramic_atom": {"Zn–O": {"least_angstrom": 2.81, "mean_angstrom": 3.3, "film_atoms": 20, "film_atoms_near_the_least": 4, "near_means_within_angstrom": 0.35}, "Zn–Al": {"least_angstrom": 3.46, "mean_angstrom": 3.72, "film_atoms": 20, "film_atoms_near_the_least": 14, "near_means_within_angstrom": 0.35}}, "in_the_top_angstrom_of_a_cell_of_the_bare_face": "2 O and 2 Al", "area_angstrom2": 114.1, "film_principal_strains": [-0.0048, -0.0339], "angle_as_laid_between_film_shortest_in_plane_bond_and_face_shortest_repeat_degrees": 25.8, "k_mesh": [3, 3, 1], "electron_barrier_with_HSE06_edges_eV": 2.58, "ceramic_HSE06_gap_on_its_mesh_eV": 6.63, "barrier_range_over_the_middle_atoms_eV": 0.24, "barrier_definition": "The bulk's HSE06 conduction edge, lined up on the electrostatic potential at the slab's middle atoms, less the slab's r²SCAN+rVV10 Fermi level. The range is the span of those atoms' line-ups. That span is between single sites of a thin, relaxed slab, and isn't the mean's error. In 173 test designs the innermost atoms alone moved the mean by at most about 0.25 eV.", "crystals": ["Al₂O₃ is indexed in C2/m, with a = 11.780 Å, b = 2.905 Å, c = 5.611 Å, β = 104.1°, as DFT relaxed it. It started from the Crystallography Open Database's entry 1200005, which PET-MAD relaxed first."], "structure_relaxed_by_PET_MAD": {"cell_angstrom": [[-8.714, 5.611, 0.0], [-2.905, -11.223, 0.0], [0.0, 0.0, 31.201]], "elements": ["O", "O", "O", "O", "O", "O", "O", "O", "O", "O", "O", "O", "O", "O", "Al", "Al", "Al", "Al", "Al", "Al", "Al", "Al", "Al", "Al", "Al", "Al", "Al", "Al", "O", "O", "O", "O", "O", "O", "O", "O", "O", "O", "O", "O", "O", "O", "Al", "Al", "Al", "Al", "Al", "Al", "Al", "Al", "Al", "Al", "Al", "Al", "Al", "Al", "O", "O", "O", "O", "O", "O", "O", "O", "O", "O", "O", "O", "O", "O", "O", "O", "O", "O", "O", "O", "O", "O", "O", "O", "O", "O", "O", "O", "Al", "Al", "Al", "Al", "Al", "Al", "Al", "Al", "Al", "Al", "Al", "Al", "Al", "Al", "O", "O", "O", "O", "O", "O", "O", "O", "O", "O", "O", "O", "O", "O", "Al", "Al", "Al", "Al", "Al", "Al", "Al", "Al", "Al", "Al", "Al", "Al", "Al", "Al", "O", "O", "O", "O", "O", "O", "O", "O", "O", "O", "O", "O", "O", "O", "Zn", "Zn", "Zn", "Zn", "Zn", "Zn", "Zn", "Zn", "Zn", "Zn", "Zn", "Zn", "Zn", "Zn", "Zn", "Zn", "Zn", "Zn", "Zn", "Zn", "Zn", "Zn", "Zn", "Zn", "Zn", "Zn", "Zn", "Zn", "Zn", "Zn", "Zn", "Zn", "Zn", "Zn", "Zn", "Zn", "Zn", "Zn", "Zn", "Zn", "Zn", "Zn", "Zn", "Zn", "Zn", "Zn", "Zn", "Zn", "Zn", "Zn", "Zn", "Zn", "Zn", "Zn", "Zn", "Zn", "Zn", "Zn", "Zn", "Zn", "Zn", "Zn", "Zn", "Zn", "Zn", "Zn", "Zn", "Zn", "Zn", "Zn", "Zn", "Zn", "Zn", "Zn", "Zn", "Zn", "Zn", "Zn", "Zn", "Zn"], "positions_angstrom": [[-8.714, -2.925, 5.5], [-8.714, 2.686, 5.5], [-5.81, -2.925, 5.5], [-5.81, 2.686, 5.5], [-2.905, -2.925, 5.5], [-5.81, -8.537, 5.5], [-2.905, -8.537, 5.5], [-8.714, -5.373, 5.529], [-8.714, 0.238, 5.529], [-5.81, -5.373, 5.529], [-5.81, 0.238, 5.529], [-2.905, -5.373, 5.529], [-2.905, 0.238, 5.529], [-2.905, -10.984, 5.529], [-7.262, -4.144, 5.748], [-7.262, 1.467, 5.748], [-4.357, -4.144, 5.748], [-4.357, 1.467, 5.748], [-1.452, -4.144, 5.748], [-4.357, -9.756, 5.748], [-10.167, -4.144, 5.748], [-8.715, -1.35, 6.349], [-8.715, 4.261, 6.349], [-5.81, -1.35, 6.349], [-8.715, -6.962, 6.349], [-2.905, -1.35, 6.349], [-5.81, -6.962, 6.349], [-2.905, -6.962, 6.349], [-7.262, -1.371, 7.364], [-7.262, 4.24, 7.364], [-4.357, -1.371, 7.364], [-7.262, -6.982, 7.364], [-1.453, -1.371, 7.364], [-4.357, -6.982, 7.364], [-10.167, -1.371, 7.364], [-7.262, -4.115, 7.562], [-7.262, 1.496, 7.562], [-4.357, -4.115, 7.562], [-4.357, 1.496, 7.562], [-1.453, -4.115, 7.562], [-4.357, -9.726, 7.562], [-10.167, -4.115, 7.562], [-8.715, -4.153, 8.522], [-8.715, 1.459, 8.522], [-5.81, -4.153, 8.522], [-5.81, 1.459, 8.522], [-2.905, -4.153, 8.522], [-2.905, 1.459, 8.522], [-2.905, -9.764, 8.522], [-7.262, -1.273, 9.262], [-7.262, 4.338, 9.262], [-4.357, -1.273, 9.262], [-7.262, -6.885, 9.262], [-1.452, -1.273, 9.262], [-4.357, -6.885, 9.262], [-10.167, -1.273, 9.262], [-8.714, -0.096, 9.298], [-8.714, 5.516, 9.298], [-5.81, -0.096, 9.298], [-8.714, -5.707, 9.298], [-2.905, -0.096, 9.298], [-5.81, -5.707, 9.298], [-2.905, -5.707, 9.298], [-8.714, -2.629, 9.436], [-8.714, 2.982, 9.436], [-5.81, -2.629, 9.436], [-5.81, 2.982, 9.436], [-2.905, -2.629, 9.436], [-5.81, -8.24, 9.436], [-2.905, -8.24, 9.436], [-7.262, -1.447, 11.204], [-7.264, 4.167, 11.205], [-4.355, -1.446, 11.205], [-7.259, -7.058, 11.206], [-1.453, -1.446, 11.204], [-4.357, -7.057, 11.205], [-10.17, -1.446, 11.206], [-7.26, -3.956, 11.327], [-7.262, 1.657, 11.325], [-4.357, -3.955, 11.326], [-4.355, 1.657, 11.328], [-1.454, -3.956, 11.329], [-4.357, -9.565, 11.326], [-10.169, -3.954, 11.329], [-8.714, -2.786, 11.373], [-8.715, 2.826, 11.372], [-5.81, -2.784, 11.371], [-5.81, 2.827, 11.372], [-2.905, -2.784, 11.371], [-5.809, -8.395, 11.37], [-2.905, -8.395, 11.371], [-7.259, -5.519, 12.091], [-7.261, 0.094, 12.087], [-4.356, -5.518, 12.088], [-4.355, 0.094, 12.09], [-1.453, -5.518, 12.092], [-1.45, 0.094, 12.086], [-10.167, -5.517, 12.091], [-8.713, -5.554, 13.068], [-8.713, 0.06, 13.07], [-5.804, -5.561, 13.076], [-5.809, 0.054, 13.067], [-2.908, -5.56, 13.077], [-2.9, 0.059, 13.073], [-2.908, -11.161, 13.076], [-8.716, -2.691, 13.284], [-8.716, 2.924, 13.286], [-5.81, -2.698, 13.286], [-5.81, 2.919, 13.283], [-2.905, -2.694, 13.287], [-5.805, -8.304, 13.291], [-2.911, -8.303, 13.292], [-7.264, -2.711, 14.282], [-7.262, 2.897, 14.281], [-4.358, -2.72, 14.281], [-7.264, -8.326, 14.28], [-1.452, -2.712, 14.283], [-4.358, -8.33, 14.288], [-10.167, -2.713, 14.283], [-8.716, -5.528, 14.88], [-8.708, 0.083, 14.883], [-5.822, -5.523, 14.888], [-5.813, 0.081, 14.88], [-2.891, -5.522, 14.889], [-2.915, 0.075, 14.885], [-2.894, -11.145, 14.89], [-7.266, -4.295, 15.118], [-7.26, 1.315, 15.117], [-4.357, -4.308, 15.122], [-4.361, 1.309, 15.112], [-1.45, -4.292, 15.123], [-4.362, -9.903, 15.154], [-10.168, -4.297, 15.116], [-7.261, -1.14, 15.144], [-7.259, 4.469, 15.143], [-4.359, -1.149, 15.144], [-7.263, -6.752, 15.141], [-1.454, -1.139, 15.154], [-4.358, -6.771, 15.197], [-10.163, -1.137, 15.141], [-8.304, 3.262, 18.436], [-10.461, 4.664, 18.104], [-10.621, 2.147, 18.26], [-10.8, -0.384, 18.393], [-10.963, -2.899, 18.362], [-11.083, -5.427, 18.482], [-12.624, 6.08, 18.365], [-12.803, 3.552, 18.258], [-12.954, 1.026, 18.182], [-13.09, -1.488, 17.757], [-13.222, -4.026, 17.862], [-14.83, 7.479, 18.279], [-14.975, 4.957, 18.422], [-15.133, 2.431, 18.375], [-15.247, -0.106, 18.424], [-15.374, -2.62, 18.329], [-8.452, 0.737, 18.497], [-17.327, 3.824, 18.41], [-17.464, 1.301, 18.399], [-17.594, -1.224, 18.364], [-9.011, 4.584, 20.854], [-11.166, 5.981, 20.857], [-11.318, 3.456, 20.852], [-11.477, 0.931, 20.792], [-11.631, -1.597, 20.796], [-11.78, -4.109, 20.788], [-13.336, 7.38, 20.798], [-13.482, 4.852, 20.851], [-13.631, 2.325, 20.864], [-13.776, -0.204, 20.87], [-13.925, -2.722, 20.914], [-15.52, 8.785, 20.904], [-15.665, 6.263, 20.898], [-15.815, 3.732, 20.88], [-15.961, 1.207, 20.864], [-16.097, -1.322, 20.804], [-9.149, 2.057, 20.892], [-9.298, -0.475, 20.921], [-9.44, -3.0, 20.917], [-18.292, 0.088, 20.924], [-8.326, 3.274, 23.331], [-10.505, 4.677, 23.331], [-10.65, 2.152, 23.331], [-10.795, -0.373, 23.331], [-10.94, -2.898, 23.331], [-11.086, -5.424, 23.331], [-12.683, 6.08, 23.331], [-12.829, 3.555, 23.331], [-12.974, 1.03, 23.331], [-13.119, -1.496, 23.331], [-13.264, -4.021, 23.331], [-14.862, 7.482, 23.331], [-15.007, 4.957, 23.331], [-15.152, 2.432, 23.331], [-15.298, -0.093, 23.331], [-15.443, -2.618, 23.331], [-8.471, 0.749, 23.331], [-17.331, 3.835, 23.331], [-17.476, 1.31, 23.331], [-17.622, -1.215, 23.331], [-9.004, 4.583, 25.701], [-11.183, 5.986, 25.701], [-11.328, 3.461, 25.701], [-11.473, 0.936, 25.701], [-11.618, -1.589, 25.701], [-11.764, -4.114, 25.701], [-13.361, 7.389, 25.701], [-13.506, 4.864, 25.701], [-13.652, 2.339, 25.701], [-13.797, -0.186, 25.701], [-13.942, -2.712, 25.701], [-15.54, 8.792, 25.701], [-15.685, 6.267, 25.701], [-15.83, 3.742, 25.701], [-15.976, 1.216, 25.701], [-16.121, -1.309, 25.701], [-9.149, 2.058, 25.701], [-9.294, -0.467, 25.701], [-9.44, -2.992, 25.701], [-18.299, 0.094, 25.701]]}, "structure_relaxed_by_DFT": {"cell_angstrom": [[-8.714, 5.611, 0.0], [-2.905, -11.223, 0.0], [0.0, 0.0, 31.201]], "elements": ["O", "O", "O", "O", "O", "O", "O", "O", "O", "O", "O", "O", "O", "O", "Al", "Al", "Al", "Al", "Al", "Al", "Al", "Al", "Al", "Al", "Al", "Al", "Al", "Al", "O", "O", "O", "O", "O", "O", "O", "O", "O", "O", "O", "O", "O", "O", "Al", "Al", "Al", "Al", "Al", "Al", "Al", "Al", "Al", "Al", "Al", "Al", "Al", "Al", "O", "O", "O", "O", "O", "O", "O", "O", "O", "O", "O", "O", "O", "O", "O", "O", "O", "O", "O", "O", "O", "O", "O", "O", "O", "O", "O", "O", "Al", "Al", "Al", "Al", "Al", "Al", "Al", "Al", "Al", "Al", "Al", "Al", "Al", "Al", "O", "O", "O", "O", "O", "O", "O", "O", "O", "O", "O", "O", "O", "O", "Al", "Al", "Al", "Al", "Al", "Al", "Al", "Al", "Al", "Al", "Al", "Al", "Al", "Al", "O", "O", "O", "O", "O", "O", "O", "O", "O", "O", "O", "O", "O", "O", "Zn", "Zn", "Zn", "Zn", "Zn", "Zn", "Zn", "Zn", "Zn", "Zn", "Zn", "Zn", "Zn", "Zn", "Zn", "Zn", "Zn", "Zn", "Zn", "Zn", "Zn", "Zn", "Zn", "Zn", "Zn", "Zn", "Zn", "Zn", "Zn", "Zn", "Zn", "Zn", "Zn", "Zn", "Zn", "Zn", "Zn", "Zn", "Zn", "Zn", "Zn", "Zn", "Zn", "Zn", "Zn", "Zn", "Zn", "Zn", "Zn", "Zn", "Zn", "Zn", "Zn", "Zn", "Zn", "Zn", "Zn", "Zn", "Zn", "Zn", "Zn", "Zn", "Zn", "Zn", "Zn", "Zn", "Zn", "Zn", "Zn", "Zn", "Zn", "Zn", "Zn", "Zn", "Zn", "Zn", "Zn", "Zn", "Zn", "Zn"], "positions_angstrom": [[-8.714, -2.925, 5.5], [-8.714, 2.686, 5.5], [-5.81, -2.925, 5.5], [-5.81, 2.686, 5.5], [-2.905, -2.925, 5.5], [-5.81, -8.537, 5.5], [-2.905, -8.537, 5.5], [-8.714, -5.373, 5.529], [-8.714, 0.238, 5.529], [-5.81, -5.373, 5.529], [-5.81, 0.238, 5.529], [-2.905, -5.373, 5.529], [-2.905, 0.238, 5.529], [-2.905, -10.984, 5.529], [-7.262, -4.144, 5.748], [-7.262, 1.467, 5.748], [-4.357, -4.144, 5.748], [-4.357, 1.467, 5.748], [-1.452, -4.144, 5.748], [-4.357, -9.756, 5.748], [-10.167, -4.144, 5.748], [-8.715, -1.35, 6.349], [-8.715, 4.261, 6.349], [-5.81, -1.35, 6.349], [-8.715, -6.962, 6.349], [-2.905, -1.35, 6.349], [-5.81, -6.962, 6.349], [-2.905, -6.962, 6.349], [-7.262, -1.371, 7.364], [-7.262, 4.24, 7.364], [-4.357, -1.371, 7.364], [-7.262, -6.982, 7.364], [-1.453, -1.371, 7.364], [-4.357, -6.982, 7.364], [-10.167, -1.371, 7.364], [-7.262, -4.115, 7.562], [-7.262, 1.496, 7.562], [-4.357, -4.115, 7.562], [-4.357, 1.496, 7.562], [-1.453, -4.115, 7.562], [-4.357, -9.726, 7.562], [-10.167, -4.115, 7.562], [-8.715, -4.153, 8.522], [-8.715, 1.459, 8.522], [-5.81, -4.153, 8.522], [-5.81, 1.459, 8.522], [-2.905, -4.153, 8.522], [-2.905, 1.459, 8.522], [-2.905, -9.764, 8.522], [-7.262, -1.273, 9.262], [-7.262, 4.338, 9.262], [-4.357, -1.273, 9.262], [-7.262, -6.885, 9.262], [-1.452, -1.273, 9.262], [-4.357, -6.885, 9.262], [-10.167, -1.273, 9.262], [-8.714, -0.096, 9.298], [-8.714, 5.516, 9.298], [-5.81, -0.096, 9.298], [-8.714, -5.707, 9.298], [-2.905, -0.096, 9.298], [-5.81, -5.707, 9.298], [-2.905, -5.707, 9.298], [-8.714, -2.629, 9.436], [-8.714, 2.982, 9.436], [-5.81, -2.629, 9.436], [-5.81, 2.982, 9.436], [-2.905, -2.629, 9.436], [-5.81, -8.24, 9.436], [-2.905, -8.24, 9.436], [-7.262, -1.447, 11.192], [-7.263, 4.166, 11.192], [-4.356, -1.447, 11.192], [-7.261, -7.058, 11.192], [-1.453, -1.447, 11.192], [-4.357, -7.058, 11.191], [-10.168, -1.446, 11.192], [-7.262, -3.961, 11.308], [-7.263, 1.652, 11.307], [-4.357, -3.96, 11.307], [-4.357, 1.651, 11.308], [-1.454, -3.96, 11.308], [-4.358, -9.571, 11.306], [-10.168, -3.96, 11.308], [-8.715, -2.79, 11.38], [-8.715, 2.822, 11.38], [-5.81, -2.789, 11.38], [-5.81, 2.822, 11.38], [-2.905, -2.789, 11.38], [-5.81, -8.4, 11.38], [-2.905, -8.4, 11.38], [-7.261, -5.519, 12.091], [-7.263, 0.093, 12.089], [-4.357, -5.518, 12.088], [-4.357, 0.093, 12.09], [-1.454, -5.518, 12.091], [-1.453, 0.093, 12.088], [-10.169, -5.518, 12.091], [-8.715, -5.554, 13.057], [-8.716, 0.06, 13.058], [-5.807, -5.557, 13.06], [-5.81, 0.055, 13.056], [-2.908, -5.556, 13.061], [-2.903, 0.058, 13.06], [-2.908, -11.162, 13.06], [-8.716, -2.693, 13.261], [-8.716, 2.92, 13.262], [-5.809, -2.698, 13.262], [-5.81, 2.916, 13.26], [-2.905, -2.696, 13.263], [-5.808, -8.307, 13.263], [-2.908, -8.305, 13.264], [-7.263, -2.712, 14.268], [-7.262, 2.898, 14.268], [-4.358, -2.718, 14.268], [-7.263, -8.326, 14.267], [-1.453, -2.71, 14.269], [-4.358, -8.326, 14.271], [-10.167, -2.712, 14.269], [-8.716, -5.528, 14.881], [-8.713, 0.085, 14.882], [-5.816, -5.528, 14.884], [-5.812, 0.082, 14.88], [-2.9, -5.526, 14.885], [-2.911, 0.081, 14.884], [-2.901, -11.14, 14.884], [-7.263, -4.299, 15.08], [-7.262, 1.313, 15.081], [-4.358, -4.305, 15.088], [-4.358, 1.308, 15.079], [-1.454, -4.294, 15.086], [-4.36, -9.906, 15.101], [-10.168, -4.298, 15.081], [-7.263, -1.139, 15.107], [-7.262, 4.472, 15.107], [-4.358, -1.146, 15.11], [-7.262, -6.751, 15.105], [-1.455, -1.136, 15.116], [-4.358, -6.759, 15.133], [-10.167, -1.136, 15.106], [-8.305, 3.272, 18.235], [-10.478, 4.671, 18.092], [-10.626, 2.151, 18.148], [-10.783, -0.375, 18.248], [-10.931, -2.896, 18.224], [-11.072, -5.421, 18.304], [-12.656, 6.088, 18.232], [-12.811, 3.562, 18.137], [-12.956, 1.041, 18.114], [-13.1, -1.489, 17.927], [-13.238, -4.017, 17.983], [-14.843, 7.487, 18.197], [-14.989, 4.96, 18.267], [-15.137, 2.438, 18.219], [-15.273, -0.092, 18.277], [-15.416, -2.613, 18.209], [-8.453, 0.75, 18.294], [-17.316, 3.835, 18.206], [-17.46, 1.314, 18.227], [-17.603, -1.215, 18.215], [-9.003, 4.578, 20.653], [-11.162, 5.986, 20.655], [-11.316, 3.46, 20.643], [-11.467, 0.936, 20.647], [-11.619, -1.593, 20.639], [-11.766, -4.112, 20.647], [-13.338, 7.383, 20.646], [-13.482, 4.854, 20.651], [-13.631, 2.329, 20.65], [-13.772, -0.198, 20.652], [-13.92, -2.716, 20.645], [-15.524, 8.788, 20.674], [-15.669, 6.265, 20.669], [-15.815, 3.737, 20.664], [-15.958, 1.213, 20.654], [-16.098, -1.316, 20.648], [-9.146, 2.056, 20.67], [-9.29, -0.476, 20.676], [-9.432, -2.998, 20.674], [-18.288, 0.089, 20.676], [-8.312, 3.276, 23.074], [-10.491, 4.678, 23.074], [-10.636, 2.153, 23.074], [-10.782, -0.372, 23.074], [-10.927, -2.897, 23.074], [-11.072, -5.422, 23.074], [-12.67, 6.081, 23.074], [-12.815, 3.556, 23.074], [-12.96, 1.031, 23.074], [-13.105, -1.494, 23.074], [-13.251, -4.019, 23.074], [-14.848, 7.484, 23.074], [-14.994, 4.959, 23.074], [-15.139, 2.434, 23.074], [-15.284, -0.091, 23.074], [-15.429, -2.616, 23.074], [-8.458, 0.75, 23.074], [-17.317, 3.837, 23.074], [-17.463, 1.312, 23.074], [-17.608, -1.214, 23.074], [-8.99, 4.585, 25.445], [-11.169, 5.988, 25.445], [-11.314, 3.462, 25.445], [-11.459, 0.937, 25.445], [-11.604, -1.588, 25.445], [-11.75, -4.113, 25.445], [-13.347, 7.39, 25.445], [-13.493, 4.865, 25.445], [-13.638, 2.34, 25.445], [-13.783, -0.185, 25.445], [-13.928, -2.71, 25.445], [-15.526, 8.793, 25.445], [-15.671, 6.268, 25.445], [-15.816, 3.743, 25.445], [-15.962, 1.218, 25.445], [-16.107, -1.307, 25.445], [-9.135, 2.06, 25.445], [-9.281, -0.465, 25.445], [-9.426, -2.99, 25.445], [-18.286, 0.096, 25.445]]}, "run_times": ["search of a film's placings with PET-MAD (220 atoms): 124 s on 16 vCPUs (AMD EPYC).", "r²SCAN+rVV10 relaxation of a slab, 5 runs (80 to 220 atoms): 113 to 2,790 s each on 16 vCPUs (AMD EPYC, Intel Xeon).", "r²SCAN+rVV10 relaxation of a joined cell (220 atoms): 605 s on 32 vCPUs (AMD EPYC).", "r²SCAN+rVV10 relaxation of a bare slab, 2 runs (140 atoms): 128 to 195 s each on 16 vCPUs (AMD EPYC).", "r²SCAN+rVV10 relaxation of a bare film in the DFT code, 2 runs (80 atoms): 407 to 425 s each on 16 vCPUs (Intel Xeon).", "r²SCAN+rVV10 single point of a crystal (10 atoms): 7 s on 16 vCPUs (AMD EPYC).", "HSE06 single point of a crystal (10 atoms): 13 s on 16 vCPUs (AMD EPYC).", "r²SCAN+rVV10 single point of a joined cell (220 atoms): 78 s on 32 vCPUs (AMD EPYC)."]}